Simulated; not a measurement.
{"formula": "Ba3CeU2O9", "space_group": "P3m1", "property": "band gap", "method": {"name": "HSE06, without phonons or spin–orbit coupling", "program": "dft", "known_error": "We have no test on such magnets, and in our tests on four magnetic dioxides of actinides HSE06 missed the measured gap by 0.3 eV on average."}, "notes": ["HSE06 with spin–orbit coupling isn't set up here for magnets.", "Spin–orbit coupling, which is left out, splits a partly filled f shell, and may change this gap markedly.", "The remaining notes are on the crystal's structure and ground state.", "The ground state's moments on uranium are the spins alone, without the orbital moments that spin–orbit coupling brings. The real moments on uranium, and their order, may be quite different, or they may vanish.", "The ground state's two gaps alone don't show whether spin–orbit coupling has inverted the bands.", "r²SCAN+U can choose the wrong magnetic order, or give one to a crystal that really has none.", "With a U, an order of the f orbitals can distort a crystal far more than it really does."], "caution": "The crystal's structure or ground state is in some doubt; see the notes after the results.", "structure": {"cell": {"a": 6.308, "c": 7.824}, "sites": [["Ba", "1a", 0, 0, 0], ["Ba", "1b", "1/3", "2/3", 0.3391], ["Ba", "1c", "2/3", "1/3", 0.656], ["Ce", "1a", 0, 0, 0.4723], ["U", "1b", "1/3", "2/3", 0.8044], ["U", "1c", "2/3", "1/3", 0.1303], ["O", "3d", 0.1787, 0.8213, 0.6243], ["O", "3d", 0.51, 0.49, 0.9575], ["O", "3d", 0.8314, 0.1686, 0.2751]], "relaxed_in": "r²SCAN+U (U = 1 eV on Ce and 1 eV on uranium)", "starting_structure": "a calculated one from the Alexandria database"}, "values": {"band_gap_eV": 2.01, "gap_type": "direct", "valence_top_at": "Γ", "conduction_bottom_at": "Γ", "least_direct_gap_eV": 2.01, "band_gap_with_spin_orbit_eV": null, "sizes_of_the_largest_moments_within_atomic_spheres_μB": {"U": 1.62, "Ce": 0.92}}, "ground_state": {"method": "r²SCAN+U", "program": "dft", "energy_above_hull_meV_per_atom": 60, "band_gap_eV": 0.66, "band_gap_with_spin_orbit_eV": 0.43, "magnetic_order": "ferrimagnetic", "kind_of_order_is_decided_in_this_method": false}, "notes_on_the_results": {"notes": ["Both edges belong to the majority spin.", "The remaining notes are on the crystal's structure and ground state.", "The crystal's relaxation began in space group P-3m1 with 15 atoms in the primitive cell, and didn't keep that symmetry.", "The magnetic order is undecided, since the lowest states are too close to rank with confidence."]}, "run_times": {"this_property": ["HSE06 single point with band energies, 2 runs (15 atoms, 36 k-points, bands at 6 k-points, spin-polarised): 2.9 to 13 min each on 16 vCPUs.", "PBEsol+U single point, 2 runs (15 atoms, 18 k-points, spin-polarised): 51 s each on 4 vCPUs (Intel Xeon).", "PBEsol+U search for the lowest filling of the orbitals (15 atoms, 18 k-points, spin-polarised, light settings): 5.1 min on 4 vCPUs (Intel Xeon).", "Together these used 4.8 vCPU-hours."]}}